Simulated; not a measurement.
{"formula": "SrZn2Si2", "space_group": "P2_1/m", "property": "relaxed structure and formation energy", "method": {"name": "r²SCAN", "program": "dft", "known_error": "On alloys and other crystals with few anions or none in our tests, it missed measured formation enthalpies by 0.05 eV per atom and volumes by 1.5% on average. Its competing phases and elements may have used any of our builds. Put on one zero, their energies agreed within 0.13 meV per atom in nine of ten, but about one magnetic run in fifty ended in another state."}, "notes": ["DFT took every step of the relaxation. No distortion of lower symmetry was looked for, except any that an order of spins or orbitals brings, so the crystal may be unstable against one.", "The hull is built from a list of measured and predicted phases of these elements, in the same method. Most of those were relaxed by a learned potential and then loosely by DFT, which in a few left the potential's cell as it was.", "The states at the Fermi level are averaged over about 0.1 eV.", "A label such as Zn1 counts that element's sites, in the structure's order.", "The formation energy is relative to fcc Sr (ferromagnetic in r²SCAN, unlike the real metal; the moments lower that metal by about 8 meV per Sr atom), hcp Zn and diamond Si."], "structure": {"cell": {"a": 4.239, "b": 4.277, "c": 10.514, "beta": 91.2}, "sites": [["Sr", "2e", 0.2382, 0.25, 0.2535], ["Zn", "2e", 0.2913, 0.25, 0.8676], ["Zn", "2e", 0.7469, 0.25, 0.5004], ["Si", "2e", 0.2533, 0.25, 0.6336], ["Si", "2e", 0.7977, 0.25, 1.0002]], "relaxed_in": "r²SCAN", "before_relaxation": {"source": "a guess, made by putting other elements into another crystal's structure, and relaxing or resizing it with learned potentials", "space_group": "P2_1/m", "cell": {"a": 4.245, "b": 4.251, "c": 10.492, "beta": 91.44}, "sites": [["Sr", "2e", 0.2377, 0.25, 0.2544], ["Zn", "2e", 0.2938, 0.25, 0.868], ["Zn", "2e", 0.7468, 0.25, 0.5003], ["Si", "2e", 0.256, 0.25, 0.6338], ["Si", "2e", 0.7997, 0.25, 0.9993]]}}, "values": {"formation_energy_eV_per_atom": -0.319, "energy_above_hull_meV_per_atom": 41, "cohesive_energy_eV_per_atom": 3.13, "band_gap_eV": 0.0, "states_at_fermi_level_per_eV_per_atom": 0.14, "unenhanced_sommerfeld_coefficient_mJ_per_K2_per_mol_of_atoms": 0.33, "density_g_per_cm3": 4.78, "volume_Å3_per_atom": 19.06, "magnetic_order": "none", "dimensions_of_bonding": 3, "is_polar": false, "nearest_neighbours_Å": {"Zn–Si": 2.46, "Sr–Zn": 3.21}, "neighbours": {"Sr": "8 Zn at 3.21 to 3.36 Å and 8 Si at 3.22 to 3.60 Å [1 more Si at 4.00 Å]", "Zn1": "5 Si (1 at 2.46, 2 at 2.54 and 2 at 2.58 Å) and 4 Sr (2 at 3.21 and 2 at 3.33 Å)", "Zn2": "4 Si (2 at 2.54 and 2 at 2.56 Å), 4 Zn (2 at 2.99 and 2 at 3.03 Å) and 4 Sr (1 at 3.34 and 3 at 3.36 Å)", "Si1": "5 Zn (1 at 2.46, 2 at 2.54 and 2 at 2.56 Å) and 4 Sr (2 at 3.23 and 2 at 3.24 Å)", "Si2": "4 Zn (2 at 2.54 and 2 at 2.58 Å), 4 Si (2 at 2.74 and 2 at 3.31 Å) and 4 Sr (1 at 3.22, 2 at 3.42 and 1 at 3.60 Å)"}, "lowest_mixture_of_other_formulas": [{"formula": "Sr2Zn5Si3", "space_group": "P4mm", "share_of_atoms": 0.727, "formation_energy_eV_per_atom": -0.359, "structure_is_from": "the Materials Project"}, {"formula": "Sr3Zn2Si4", "space_group": "C2/m", "share_of_atoms": 0.164, "formation_energy_eV_per_atom": -0.518, "structure_is_from": "Alexandria"}, {"formula": "Si", "share_of_atoms": 0.109}], "energy_above_that_mixture_meV_per_atom": 27}, "notes_on_the_results": {"notes": ["The crystal lies 41 meV per atom above another structure of this formula, one built by analogy with a form of SrZn₂Ge₂, in space group I4/mmm. That structure has a formation energy of −0.361 eV per atom and 19.0 Å³ per atom, and is listed with 5 atoms in its primitive cell. On its own mesh of k-points, that structure's gap is zero in r²SCAN.", "The relaxed crystal is itself among the listed phases, one built by analogy with a form of SrZn₂Sn₂.", "No lower state came from starting with parallel spins.", "Its electrons could fill whole bands, but these overlap the next by at least 0.99 eV."]}, "run_times": {"relaxation_and_ground_state": ["The learned potential PET-MAD, first guess at the structure, which DFT may not use (10 atoms): 13 s on 4 vCPUs (AMD EPYC).", "r²SCAN single point, 4 runs (10 atoms): from 9 s (60 k-points, spin-polarised) to 16 s (168 k-points, light settings) on 4 vCPUs, summing to 50 s.", "r²SCAN single point, 5 runs (10 atoms): from 5 s (168 k-points, spin-polarised, light settings) to 14 s (486 k-points) on 16 vCPUs, summing to 44 s.", "r²SCAN relaxation, 5 runs (10 atoms): from 5 s (80 k-points, 5 steps) to 18 s (210 k-points, 7 steps) on 16 vCPUs, summing to 52 s.", "r²SCAN single point with band energies (10 atoms, 240 k-points, bands at 358 k-points): 17 s on 16 vCPUs (Intel Xeon).", "Together these used 34 vCPU-minutes."]}}